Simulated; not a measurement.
{"formula": "Ca2Rh12Si7", "space_group": "P-3", "property": "relaxed structure and formation energy", "method": {"name": "r²SCAN", "program": "dft", "known_error": "On alloys and other crystals with few anions or none in our tests, it missed measured formation enthalpies by 0.05 eV per atom and volumes by 1.5% on average. Its competing phases and elements may have used any of our builds. Put on one zero, their energies agreed within 0.13 meV per atom in nine of ten, but about one magnetic run in fifty ended in another state."}, "notes": ["A learned potential took the relaxation's first steps, and DFT finished it. No distortion of lower symmetry was looked for, except any that an order of spins or orbitals brings, so the crystal may be unstable against one.", "The hull is built from a list of measured and predicted phases of these elements, in the same method. Most of those were relaxed by a learned potential and then loosely by DFT, which in a few left the potential's cell as it was.", "In our tests the cohesive energies of 22 transition metals missed by 0.4 eV per atom on average, and a compound carries its elements' errors in proportion.", "The states at the Fermi level are averaged over about 0.1 eV.", "A label such as Rh1 counts that element's sites, in the structure's order.", "The formation energy is relative to fcc Ca, fcc Rh and diamond Si."], "structure": {"cell": {"a": 9.674, "c": 3.837}, "sites": [["Ca", "2d", "1/3", "2/3", 0.2491], ["Rh", "6g", 0.0612, 0.4417, 0.7484], ["Rh", "6g", 0.1182, 0.2597, 0.245], ["Si", "1a", 0, 0, 0], ["Si", "6g", 0.108, 0.7091, 0.7494]], "relaxed_in": "r²SCAN", "before_relaxation": {"source": "a calculated one from the Alexandria database", "space_group": "P-3", "cell": {"a": 9.756, "c": 3.858}, "sites": [["Ca", "2d", "1/3", "2/3", 0.2484], ["Rh", "6g", 0.0624, 0.4427, 0.7486], ["Rh", "6g", 0.1185, 0.2597, 0.246], ["Si", "1a", 0, 0, 0], ["Si", "6g", 0.1082, 0.7093, 0.7495]]}}, "values": {"formation_energy_eV_per_atom": -0.917, "energy_above_hull_meV_per_atom": 7, "cohesive_energy_eV_per_atom": 5.78, "band_gap_eV": 0.0, "states_at_fermi_level_per_eV_per_atom": 0.42, "unenhanced_sommerfeld_coefficient_mJ_per_K2_per_mol_of_atoms": 0.99, "density_g_per_cm3": 8.07, "volume_Å3_per_atom": 14.81, "magnetic_order": "none", "dimensions_of_bonding": 3, "is_polar": false, "nearest_neighbours_Å": {"Rh–Si": 2.35, "Ca–Si": 3.08}, "neighbours": {"Ca": "6 Si at 3.08 Å and 12 Rh (6 at 3.10, 3 at 3.41 and 3 at 3.42 Å)", "Rh1": "4 Si (1 at 2.39, 2 at 2.46 and 1 at 2.48 Å), 5 Rh at 2.74 to 2.85 Å and 3 Ca (2 at 3.10 and 1 at 3.42 Å)", "Rh2": "4 Si at 2.35 to 2.47 Å, 7 Rh at 2.74 to 2.93 Å and 1 Ca at 3.41 Å", "Si1": "6 Rh at 2.37 Å", "Si2": "7 Rh at 2.35 to 2.48 Å and 2 Ca at 3.08 Å"}, "shortest_distances_of_other_pairs_Å": {"Si–Si": 3.59, "Ca–Ca": 3.84}, "lowest_mixture_of_other_formulas": [{"formula": "Ca5Rh19Si12", "space_group": "P-62m", "share_of_atoms": 0.686, "formation_energy_eV_per_atom": -0.978, "structure_is_by_analogy": true}, {"formula": "Rh2Si", "space_group": "Pnma", "share_of_atoms": 0.314, "formation_energy_eV_per_atom": -0.748, "structure_is_from": "the Materials Project"}], "energy_above_that_mixture_meV_per_atom": -12}, "notes_on_the_results": {"notes": ["The crystal lies 7 meV per atom above another structure of this formula, one built by analogy with a form of Ca₂Rh₁₂As₇, in space group P-6. That structure has a formation energy of −0.924 eV per atom and 14.7 Å³ per atom, and is listed with 21 atoms in its primitive cell. On its own mesh of k-points, that structure's gap is zero in r²SCAN.", "The relaxed crystal is itself among the listed phases, one from Alexandria.", "No lower state came from starting with parallel spins."]}, "run_times": {"relaxation_and_ground_state": ["The learned potential PET-MAD, first guess at the structure, which DFT may not use (21 atoms): 14 s on 4 vCPUs (AMD EPYC).", "r²SCAN single point (21 atoms, 36 k-points, spin-polarised): 42 s on 4 vCPUs (Intel Xeon).", "r²SCAN single point, 4 runs (21 atoms): from 7 s (144 k-points, spin-polarised, light settings) to 24 s (325 k-points) on 16 vCPUs, summing to 66 s.", "r²SCAN relaxation (21 atoms, 144 k-points, 5 steps): 21 s on 16 vCPUs (Intel Xeon).", "r²SCAN single point with band energies (21 atoms, 160 k-points, bands at 128 k-points): 12 s on 16 vCPUs (AMD EPYC).", "Together these used 30 vCPU-minutes."]}}